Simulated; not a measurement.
{"property": "formation energy and charge levels of a defect in a 2D semiconductor or insulator", "host": "monolayer MoS₂ (2H)", "formula": "MoS2", "defect": "Re on a site of Mo beside O on a site of S", "symbol": "Re_Mo–O_S", "series": ["Atoms on a site of Mo, beside O on a site of S, in monolayer MoS₂, with what is put in changing", "Monolayers with Re on the site of a cation beside O on the site of an anion, with the host changing"], "method": "Plane-wave PAW DFT in our DFT code, on a free-standing monolayer that repeats only in its plane, with no symmetry and no vibrations. r²SCAN+rVV10 made 57 rough relaxations in a cell of 48 sites at one k-point, from different sites, remade bonds, random moves and net spins, and from the lowest neutral shapes among 120 relaxations in the learned potential PET-MAD and in another. r²SCAN+rVV10 relaxed the lowest few at each charge in the main cell of 108 sites at Γ, and HSE06, which has no dispersion here, relaxed the lowest few of those, and each charge's shape at the next. r²SCAN+rVV10 also tried HSE06's lowest. rev-vdW-DF2 relaxed only r²SCAN+rVV10's lowest, or failing that HSE06's. Each of these three functionals has its own lattice, which is held. Forces were brought under 0.025 eV/Å. The charges from −2 to +2 were tried. The screened hybrid is a single point on HSE06's structure. It is r²SCAN with a share of exact exchange that follows the sheet's calculated screening, from 6% at short range to 100% at long range. Spin–orbit coupling is only in the values that name it, which are single points with any moment along the normal. Each listed charge's lowest state in the main cell was tested by our DFT code's search for lower electronic states. A charged cell is corrected to a lone defect by our own form of the dielectric-slab correction (after Komsa and others, Phys. Rev. X 4, 031044), with r²SCAN+rVV10's static polarisabilities and the far atoms' potentials.", "lab_check_and_known_error": "This kind missed its lab check for levels, sites and ionisation energies, and passed it for the type of doping. The levels were measured by tunnelling in Mo and W dichalcogenides on substrates, while these sheets are free, and are themselves uncertain by 0.1 to 0.35 eV. With spin–orbit shifts added, HSE06's one-electron levels missed 21 measured depths by 0.30 eV on average (14% of the gap, against a mark of 10%), mostly by being shallower, and ordered 87% of clearly different pairs rightly. Its charge transition levels missed 12 by 0.29 eV (15%), the screened hybrid's by 0.27 (14%), and both ordered only 55% rightly. HSE06 had the measured type of doping in 24 of 26 cases, and the site, shape or spin in 10 of 14, some of them measured on thicker crystals, and two hosts' ionisation energies missed by 3% on average. Before doubtful measurements were set aside those were 25 of 29, 10 of 15 and, for three hosts, 6%. No formation energy was checked against a measurement. In r²SCAN+rVV10, and mostly in Mo and W dichalcogenides, a cell about twice as large moved formation energies and levels by 0.02 eV on average (under 1% of the mean energy or gap), though a shallow carrier's can move by 0.2. In that functional VASP repeated 49 formation energies to 0.02 eV on average (0.7% of their mean size), and 99 levels to under 0.01 eV (0.3% of the gap). In 59 cases from across this kind, a search with three times the starts found an HSE06 state that was over 0.1 eV lower (4% of a typical gap) at 10 of 195 charges, by up to 0.85 eV, though at none in a Mo or W dichalcogenide.", "definitions": "A defect counts as named while its guests stay near their sites and no other atom leaves its own by most of a bond. Other defects of the same atoms, such as swaps, weren't searched in full. Charge transition levels are thermodynamic, between the lowest shapes and spins found at each charge, and include the weakly screened energy of charging a sheet in vacuum. Of the band gaps, only the screened hybrid's and G₀W₀'s have that energy too, so a level just beyond another method's edge (a negative depth) can be inside a free sheet's gap. The screened hybrid's depths can be a few tenths of an eV too large, as its gap is mostly wider than G₀W₀'s and lacks spin–orbit coupling. A substrate or a dielectric would narrow the gap, and make donors and acceptors shallower. A carrier spreads over the cell if its mean weight on the outer half of the atoms is over 60% of that on all. A charge that is only such a carrier isn't counted, and a method that doesn't hold a charge has no value for its levels. A defect that is positive at mid-gap acts as a donor, and one that is negative as an acceptor, while a neutral one may still be a deep trap. There two charges are given where a level lies within 0.1 eV, and a neutral defect's spread carrier counts as given up. The screening length is 2π times the in-plane polarisability. One-electron levels are Kohn–Sham eigenvalues above that method's valence band, aligned by the far atoms with no charge correction. They're among the ten bands on either side of the last filled one, less those that spread over the cell. Without spin or spin–orbit coupling each holds two electrons. HSE06's solid reservoirs have r²SCAN+rVV10's cells, which are scaled to its own minimum unless they hold layers, chains or molecules. In a limit that is rich in one of the host's elements, the monolayer sets the other's, and no further compound is considered. A method in which the monolayer is unstable against its elements has no such limits. Heights count from the bent sheet, and nearest atoms are in Å from the defect's middle, with z along the normal. Moments are Hirshfeld's. A small v is a vacancy.", "notes": ["HSE06 suits metals poorly, so its formation energies that rest on metallic Re are less sure, though the levels don't rest on that. In HSE06, r²SCAN+rVV10 and rev-vdW-DF2 that metal has a cohesion of about 6.8, 8.0 and 8.1 eV an atom.", "Re_Mo–O_S(-1) has another spin within 0.05 eV in HSE06, so its spin is undecided.", "At the charge +2, r²SCAN+rVV10 didn't hold a further hole at the defect.", "At the charge -2, r²SCAN+rVV10 didn't hold a further electron at the defect.", "In the screened hybrid the charge -1 is stable over less than 0.15 eV, which is within the method's error."], "host_values": {"lattice_constants_Å": {"HSE06": [3.15], "r²SCAN+rVV10": [3.172], "rev-vdW-DF2": [3.17]}, "bonds_in_HSE06_Å": {"Mo–S": [2.39]}, "band_gap_eV": {"HSE06": 2.22, "screened hybrid": 2.75, "r²SCAN+rVV10": 1.77, "rev-vdW-DF2": 1.73, "r²SCAN+rVV10 with spin–orbit coupling": 1.73, "G₀W₀ from r²SCAN, on HSE06's structure": 2.49}, "valence_band_from_the_vacuum_eV": {"HSE06": -6.38, "screened hybrid": -6.66, "r²SCAN+rVV10": -6.16, "rev-vdW-DF2": -6.16, "r²SCAN+rVV10 with spin–orbit coupling": -6.12}, "static_screening_length_in_r²SCAN+rVV10_Å": 42.2, "formation_energy_eV_per_formula_unit": {"HSE06": -2.92, "r²SCAN+rVV10": -2.78, "rev-vdW-DF2": -2.68}}, "formation_energy_when_neutral_eV": {"from hcp Re, O₂ gas, bcc Mo and α-S": {"HSE06": 0.99, "r²SCAN+rVV10": 0.71, "rev-vdW-DF2": 0.67}, "on the two limits": "They are lower bounds, since a guest's own compounds with the host's elements may form first, which can raise them by several eV.", "Mo-rich, with Re from hcp Re and O from O₂ gas": {"HSE06": -0.47, "r²SCAN+rVV10": -0.67, "rev-vdW-DF2": -0.67}, "S-rich, with Re from hcp Re and O from O₂ gas": {"HSE06": -1.93, "r²SCAN+rVV10": -2.06, "rev-vdW-DF2": -2.0}}, "energy_to_part_it_into_its_two_neutral_defects_eV": {"HSE06": -0.1, "r²SCAN+rVV10": -0.12, "rev-vdW-DF2": -0.12}, "charge_with_the_Fermi_level_at_mid_gap": {"HSE06": "+1", "screened hybrid": "+1", "r²SCAN+rVV10": "+1", "rev-vdW-DF2": "+1"}, "charges_stable_within_the_gap": {"HSE06": [1, 0], "screened hybrid": [1, 0, -1]}, "charge_transition_levels": [{"transition": "(+1/0)", "from_the_vacuum_eV": {"HSE06": -4.89, "screened hybrid": -4.87, "r²SCAN+rVV10": -4.96, "rev-vdW-DF2": -4.97, "r²SCAN+rVV10 with spin–orbit coupling": -4.97}, "above_the_valence_band_eV": {"HSE06": 1.49, "screened hybrid": 1.79, "r²SCAN+rVV10": 1.2, "rev-vdW-DF2": 1.19, "r²SCAN+rVV10 with spin–orbit coupling": 1.15}, "below_the_conduction_band_eV": {"HSE06": 0.73, "screened hybrid": 0.96, "r²SCAN+rVV10": 0.57, "rev-vdW-DF2": 0.54, "r²SCAN+rVV10 with spin–orbit coupling": 0.57}}, {"transition": "(0/-1)", "caution": "Some of these results are doubtful; see the notes after them.", "from_the_vacuum_eV": {"HSE06": -3.94, "screened hybrid": -3.96}, "above_the_valence_band_eV": {"HSE06": 2.44, "screened hybrid": 2.7}, "below_the_conduction_band_eV": {"HSE06": -0.22, "screened hybrid": 0.05}, "notes_on_the_results": {"caution": ["The defect overlaps its images, so this value depends on the cell's size."]}}], "agreement_of_the_methods": "HSE06, r²SCAN+rVV10 and rev-vdW-DF2 agree on the sign of the formation energy from the elements, and span 0.32 eV, or 32% of the largest. HSE06, screened hybrid, r²SCAN+rVV10 and rev-vdW-DF2 agree on its charge at mid-gap. From the vacuum, the 4 functionals' (+1/0) levels span 0.10 eV, or 5% of HSE06's gap. From the vacuum, the 2 functionals' (0/-1) levels span 0.02 eV, or 1% of HSE06's gap.", "states": [{"charge": 1, "method": "HSE06", "net_spin_μB": 0, "structure": "One Re lies 0.06 Å along the normal and 0.07 Å sideways from a site of Mo, with 1 O at 2.03 Å, 5 S at 2.36 (×3) and 2.38 (×2) Å and 6 Mo at 3.02 (×2), 3.13 (×2) and 3.19 (×2) Å. One O lies 0.52 Å inwards from a site of S, with 1 Re at 2.03 Å and 2 Mo at 2.06 Å. The two sites are 2.39 Å apart. The Re and the O are 2.03 Å apart.", "Bader_charges_e": ["Re +1.21", "O -1.06"], "one_electron_levels_in_the_gap_eV": {"HSE06": ["2.02: empty, 68% on Mo, 19% on S, 13% on Re"], "r²SCAN+rVV10 with spin–orbit coupling": ["1.51 (×2): empty", "1.72 (×2): empty"]}, "charge_correction_eV": 0.75, "nearest_atoms": ["Re 0.00 -0.86 -0.11", "O 0.00 0.86 0.97", "Mo -1.51 1.75 -0.09", "Mo 1.51 1.75 -0.09", "S 1.52 -1.76 1.48", "S -1.52 -1.76 1.48", "S 1.55 -1.84 -1.59", "S -1.55 -1.84 -1.59", "S 0.00 0.87 -1.73", "S -1.54 3.54 1.50", "S 1.54 3.54 1.50", "S 3.08 0.89 1.50", "S -3.08 0.89 1.50", "Mo 1.56 -3.64 -0.02", "Mo -1.56 -3.64 -0.02", "Mo 3.13 -0.92 -0.05", "Mo -3.13 -0.92 -0.05"]}, {"charge": 0, "method": "HSE06", "net_spin_μB": 1, "structure": "One Re lies 0.07 Å along the normal and 0.19 Å sideways from a site of Mo, with 1 O at 2.03 Å, 5 S at 2.35, 2.37 (×2) and 2.39 (×2) Å and 6 Mo at 2.95 (×2), 3.12 (×2) and 3.36 (×2) Å. One O lies 0.50 Å inwards and 0.07 Å sideways from a site of S, with 1 Re at 2.03 Å and 2 Mo at 2.04 Å. The two sites are 2.39 Å apart. The Re and the O are 2.04 Å apart.", "largest_moments_μB": ["Re 0.50", "Mo 0.16", "Mo 0.16", "Mo 0.07"], "Bader_charges_e": ["Re +1.22", "O -1.06"], "one_electron_levels_in_the_gap_eV": {"HSE06": ["1.34: up, filled, 44% on Mo, 27% on Re, 26% on S"], "r²SCAN+rVV10 with spin–orbit coupling": ["1.47: filled"]}, "nearest_atoms": ["Re 0.00 -0.85 -0.13", "O 0.00 0.85 0.99", "Mo -1.51 1.69 -0.10", "Mo 1.51 1.69 -0.10", "S 1.48 -1.88 1.45", "S -1.48 -1.88 1.45", "S 0.00 0.84 -1.76", "S 1.52 -1.96 -1.57", "S -1.52 -1.96 -1.57", "S 3.07 0.79 1.49", "S -3.07 0.79 1.49", "S -1.54 3.47 1.50", "S 1.54 3.47 1.50", "Mo 3.11 -1.02 -0.06", "Mo -3.11 -1.02 -0.06", "Mo 1.56 -3.82 -0.02", "Mo -1.56 -3.82 -0.02"]}, {"charge": -1, "method": "HSE06", "net_spin_μB": 0, "structure": "One Re lies 0.06 Å along the normal and 0.09 Å sideways from a site of Mo, with 1 O at 2.03 Å, 5 S at 2.37 Å and 6 Mo at 3.03 (×2), 3.15 (×2) and 3.25 (×2) Å. One O lies 0.55 Å inwards from a site of S, with 1 Re at 2.03 Å and 2 Mo at 2.05 Å. The two sites are 2.39 Å apart. The Re and the O are 2.03 Å apart.", "Bader_charges_e": ["Re +1.24", "O -1.07"], "one_electron_levels_in_the_gap_eV": {"HSE06": ["1.89: filled, 65% on Mo, 19% on S, 15% on Re"]}, "charge_correction_eV": 0.69, "nearest_atoms": ["Re 0.00 -0.87 -0.11", "O 0.00 0.87 0.93", "Mo -1.53 1.75 -0.10", "Mo 1.53 1.75 -0.10", "S -1.51 -1.81 1.45", "S 1.51 -1.81 1.45", "S 1.56 -1.87 -1.57", "S -1.56 -1.87 -1.57", "S 0.00 0.86 -1.73", "S 3.08 0.87 1.49", "S -3.08 0.87 1.49", "S 1.55 3.53 1.49", "S -1.55 3.53 1.49", "Mo 3.15 -0.93 -0.05", "Mo -3.15 -0.93 -0.05", "Mo 1.57 -3.71 -0.02", "Mo -1.57 -3.71 -0.02"], "next_states_found": [{"higher_by_eV": {"HSE06": 0.01}, "net_spin_μB": 2, "structure": "One Re lies 0.07 Å along the normal and 0.22 Å sideways from a site of Mo, with 1 O at 2.04 Å, 5 S at 2.36 (×2), 2.38 and 2.41 (×2) Å and 6 Mo at 2.91, 3.02 (×2), 3.27, 3.31 and 3.41 Å. One O lies 0.50 Å inwards and 0.07 Å sideways from a site of S, with 1 Re at 2.04 Å and 2 Mo at 2.04 Å. The two sites are 2.39 Å apart. The Re and the O are 2.05 Å apart."}]}], "run_times": ["r²SCAN+rVV10 single point in our DFT code (48 atoms): 16 s on 4 vCPUs (AMD EPYC).", "r²SCAN+rVV10 rough relaxations of the search, up to eight in turn, in our DFT code, 15 runs (48 atoms): 42 to 2,577 s each on 4 vCPUs (AMD EPYC, Intel Xeon).", "relaxations with a learned potential, and not DFT (48 atoms): 8 s on one shared H100.", "relaxations with the learned potential PET-MAD, and not DFT (48 atoms): 67 s on 16 vCPUs (Intel Xeon).", "r²SCAN+rVV10 single point in our DFT code, 4 runs (108 atoms): 28 to 120 s each on 16 vCPUs (AMD EPYC, Intel Xeon).", "r²SCAN+rVV10 relaxation in our DFT code, 8 runs (108 atoms): 96 to 373 s each on 16 vCPUs (AMD EPYC, AMD EPYC 9755, Intel Xeon).", "HSE06 single point in our DFT code (108 atoms): 13 s on one H200.", "HSE06 relaxation in our DFT code, 6 runs (108 atoms): 12 to 35 s each on one H100.", "HSE06 search for a lower electronic state in our DFT code, 3 runs (108 atoms): 40 to 198 s each on one H100.", "r²SCAN+rVV10 search for a lower electronic state in our DFT code, 2 runs (108 atoms): 321 to 330 s each on 16 vCPUs (AMD EPYC).", "screened hybrid single point in our DFT code (108 atoms): 24 s on one H200.", "screened hybrid single point with a search for a lower electronic state in our DFT code, 3 runs (108 atoms): 41 to 105 s each on one H100.", "rev-vdW-DF2 single point in our DFT code (108 atoms): 30 s on 16 vCPUs (AMD EPYC).", "rev-vdW-DF2 relaxation with a search for a lower electronic state in our DFT code, 3 runs (108 atoms): 67 to 240 s each on 16 vCPUs (AMD EPYC, Intel Xeon).", "r²SCAN+rVV10 spin–orbit single point in our DFT code (108 atoms): 11 s on one H200.", "r²SCAN+rVV10 spin–orbit single point with a search for a lower electronic state in our DFT code, 2 runs (108 atoms): 19 to 34 s each on one H100."]}